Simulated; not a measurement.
{"material": "amorphous Si₁O₀.₄₄N₁.₀₄ on 4H-SiC", "family": "amorphous insulators on GaN and silicon carbide", "design": {"channel": "4H-SiC", "host": "Si", "guest": "Si", "share": 0.4, "nitrogen": 0.7}, "what": "one periodic stack of amorphous Si₁O₀.₄₄N₁.₀₄ and 4H-SiC(0001), with two interfaces", "formula": "C120H24N58O25Si170", "method": "Quenched from the melt with the learned potential PET-MAD, and partly relaxed in r²SCAN with the channel's inner planes held. The barriers use this stack's line-up, HSE06 edges for the channel, and dielectric-dependent PBE0 edges for the vibrating glass. The channel is two mirrored halves, whose backs are capped with hydrogen and face each other across a gap.", "check_against_measurements": {"summary": "Barriers for holes were compared with 18 photoemission values from three groups, mostly of simple oxides on GaN. A change of insulator within one group's values was 0.63 eV off, against 1.03 eV for predicting no change, but among the metal oxides alone it was hardly better than predicting no change. Barriers for electrons failed the same check (1.6 eV off, no better than no change), and oxynitrides, the interface's own dipole and the other properties are unchecked.", "properties": {"barrier for holes": {"bar": "missed, with an error in a change of 0.63 eV, where 0.5 was allowed and predicting no change gives 1.03", "least_change_taken_as_resolved": "0.65 eV"}}, "failed": {"barrier for electrons": "an error in a change of 1.63 eV, against a bar of 0.50 and 1.60 for predicting no change"}}, "known_limit": "Against 12 measured cases on GaN and SiC, ten of this method's conduction edges were within about 0.8 eV, as often high as low. MgO's was about 3 eV too low, and that of an oxide of Al and Ti 1.5 eV too high. So a change in the barrier for electrons between insulators was no better than predicting none.", "caveats": ["By our own rule, a cell is partly crystallised if its cations' strongest Bragg peak is over half a perfect crystal's. Glassy ones have 0.15 to 0.4 of it, and some lie between.", "The hybrid's gaps of these glasses can miss those of real films by about 2 eV either way. Silica's is 9.9 eV against a measured 8.9 (Afanas'ev and Stesmans, 2000), and MgO's barriers on GaN are 2.3 eV for holes and 0.1 for electrons, against a measured 1.2 and 2.8 (Supardan and colleagues, 2019)."], "quench_ps": 13.8, "partly_crystallised": false, "strongest_bragg_peak_of_the_cations": 0.205, "barriers_ev": {"electrons": 1.282, "holes": 1.369}, "r2scan_gap_at_one_k_point_ev": 2.742, "largest_force_left_ev_angstrom": 0.048, "structure_from_learned_potential": {"lattice_angstrom": [[9.228, 5.328, 0.0], [-9.228, 5.328, 0.0], [0.0, 0.0, 44.78]], "sites_fractional": [["Si", 0.0033, 0.5083, 0.6109], ["Si", 0.1574, 0.835, 0.613], ["Si", 0.9952, 0.0065, 0.6117], ["Si", 0.1715, 0.3441, 0.614], ["Si", 0.3368, 0.6815, 0.6112], ["Si", 0.3224, 0.1605, 0.6149], ["Si", 0.4939, 0.5043, 0.6109], ["Si", 0.6627, 0.8416, 0.6101], ["Si", 0.4983, 0.011, 0.6116], ["Si", 0.6687, 0.3431, 0.6119], ["Si", 0.8247, 0.6763, 0.6137], ["Si", 0.8356, 0.1774, 0.6119], ["C", 0.1668, 0.6747, 0.5979], ["C", 0.3259, 0.0011, 0.5982], ["C", 0.1648, 0.1736, 0.5991], ["C", 0.3304, 0.5079, 0.5978], ["C", 0.5005, 0.843, 0.5962], ["C", 0.4943, 0.3331, 0.6], ["C", 0.661, 0.672, 0.5972], ["C", 0.8304, 0.0073, 0.5979], ["C", 0.6692, 0.1772, 0.5979], ["C", 0.8347, 0.5111, 0.5988], ["C", 0.9942, 0.839, 0.5981], ["C", 0.0028, 0.3405, 0.5982], ["Si", 0.1669, 0.6685, 0.5557], ["Si", 0.3314, 1.0, 0.5562], ["Si", 0.1667, 0.1681, 0.5565], ["Si", 0.3323, 0.5011, 0.5557], ["Si", 0.5001, 0.8346, 0.555], ["Si", 0.4983, 0.3321, 0.5566], ["Si", 0.666, 0.6677, 0.5555], ["Si", 0.8328, 0.0011, 0.5555], ["Si", 0.6673, 0.1686, 0.5559], ["Si", 0.8337, 0.5024, 0.5562], ["Si", 0.999, 0.8341, 0.5561], ["Si", 0.0008, 0.3343, 0.5559], ["C", 0.1667, 0.5, 0.5418], ["C", 0.3333, 0.8333, 0.5418], ["C", 0.1667, 1.0, 0.5418], ["C", 0.3333, 0.3333, 0.5418], ["C", 0.5, 0.6667, 0.5418], ["C", 0.5, 0.1667, 0.5418], ["C", 0.6667, 0.5, 0.5418], ["C", 0.8333, 0.8333, 0.5418], ["C", 0.6667, 1.0, 0.5418], ["C", 0.8333, 0.3333, 0.5418], ["C", 0.0, 0.6667, 0.5418], ["C", 0.0, 0.1667, 0.5418], ["Si", 0.1667, 0.5, 0.4995], ["Si", 0.3333, 0.8333, 0.4995], ["Si", 0.1667, 1.0, 0.4995], ["Si", 0.3333, 0.3333, 0.4995], ["Si", 0.5, 0.6667, 0.4995], ["Si", 0.5, 0.1667, 0.4995], ["Si", 0.6667, 0.5, 0.4995], ["Si", 0.8333, 0.8333, 0.4995], ["Si", 0.6667, 1.0, 0.4995], ["Si", 0.8333, 0.3333, 0.4995], ["Si", 0.0, 0.6667, 0.4995], ["Si", 0.0, 0.1667, 0.4995], ["C", 0.1667, 0.6667, 0.4854], ["C", 0.3333, 0.0, 0.4854], ["C", 0.1667, 0.1667, 0.4854], ["C", 0.3333, 0.5, 0.4854], ["C", 0.5, 0.8333, 0.4854], ["C", 0.5, 0.3333, 0.4854], ["C", 0.6667, 0.6667, 0.4854], ["C", 0.8333, 0.0, 0.4854], ["C", 0.6667, 0.1667, 0.4854], ["C", 0.8333, 0.5, 0.4854], ["C", 0.0, 0.8333, 0.4854], ["C", 0.0, 0.3333, 0.4854], ["Si", 0.1667, 0.6667, 0.4433], ["Si", 0.3333, 0.0, 0.4433], ["Si", 0.1667, 0.1667, 0.4433], ["Si", 0.3333, 0.5, 0.4433], ["Si", 0.5, 0.8333, 0.4433], ["Si", 0.5, 0.3333, 0.4433], ["Si", 0.6667, 0.6667, 0.4433], ["Si", 0.8333, 0.0, 0.4433], ["Si", 0.6667, 0.1667, 0.4433], ["Si", 0.8333, 0.5, 0.4433], ["Si", 0.0, 0.8333, 0.4433], ["Si", 0.0, 0.3333, 0.4433], ["C", 1.0, 0.5, 0.4294], ["C", 0.1667, 0.8333, 0.4294], ["C", 0.0, 0.0, 0.4294], ["C", 0.1667, 0.3333, 0.4294], ["C", 0.3333, 0.6667, 0.4294], ["C", 0.3333, 0.1667, 0.4294], ["C", 0.5, 0.5, 0.4294], ["C", 0.6667, 0.8333, 0.4294], ["C", 0.5, 1.0, 0.4294], ["C", 0.6667, 0.3333, 0.4294], ["C", 0.8333, 0.6667, 0.4294], ["C", 0.8333, 0.1667, 0.4294], ["Si", 1.0, 0.5, 0.3871], ["Si", 0.1667, 0.8333, 0.3871], ["Si", 0.0, 0.0, 0.3871], ["Si", 0.1667, 0.3333, 0.3871], ["Si", 0.3333, 0.6667, 0.3871], ["Si", 0.3333, 0.1667, 0.3871], ["Si", 0.5, 0.5, 0.3871], ["Si", 0.6667, 0.8333, 0.3871], ["Si", 0.5, 1.0, 0.3871], ["Si", 0.6667, 0.3333, 0.3871], ["Si", 0.8333, 0.6667, 0.3871], ["Si", 0.8333, 0.1667, 0.3871], ["C", 0.1667, 0.6667, 0.373], ["C", 0.3333, 0.0, 0.373], ["C", 0.1667, 0.1667, 0.373], ["C", 0.3333, 0.5, 0.373], ["C", 0.5, 0.8333, 0.373], ["C", 0.5, 0.3333, 0.373], ["C", 0.6667, 0.6667, 0.373], ["C", 0.8333, 0.0, 0.373], ["C", 0.6667, 0.1667, 0.373], ["C", 0.8333, 0.5, 0.373], ["C", 0.0, 0.8333, 0.373], ["C", 0.0, 0.3333, 0.373], ["H", 0.1667, 0.6667, 0.3491], ["H", 0.3333, 0.0, 0.3491], ["H", 0.1667, 0.1667, 0.3491], ["H", 0.3333, 0.5, 0.3491], ["H", 0.5, 0.8333, 0.3491], ["H", 0.5, 0.3333, 0.3491], ["H", 0.6667, 0.6667, 0.3491], ["H", 0.8333, 0.0, 0.3491], ["H", 0.6667, 0.1667, 0.3491], ["H", 0.8333, 0.5, 0.3491], ["H", 0.0, 0.8333, 0.3491], ["H", 0.0, 0.3333, 0.3491], ["Si", 0.9973, 0.495, 0.9994], ["Si", 0.1757, 0.8336, 0.0003], ["Si", 0.0075, 0.9923, 0.9973], ["Si", 0.1771, 0.3423, 0.0008], ["Si", 0.3425, 0.6719, 0.9979], ["Si", 0.3419, 0.1638, 0.9996], ["Si", 0.5046, 0.5046, 0.0], ["Si", 0.6714, 0.8352, 0.9992], ["Si", 0.5078, 1.0, 0.0014], ["Si", 0.6681, 0.3337, 0.0002], ["Si", 0.8392, 0.6629, 0.9998], ["Si", 0.845, 0.1674, 0.0008], ["C", 0.1701, 0.6636, 0.0121], ["C", 0.3405, 0.9995, 0.0155], ["C", 0.1719, 0.166, 0.0114], ["C", 0.3418, 0.5066, 0.0146], ["C", 0.5053, 0.8339, 0.0144], ["C", 0.5027, 0.3345, 0.0138], ["C", 0.6734, 0.6692, 0.0132], ["C", 0.841, 0.9977, 0.0127], ["C", 0.6747, 0.1692, 0.0136], ["C", 0.8341, 0.4972, 0.0144], ["C", 0.0057, 0.8303, 0.0142], ["C", 0.0065, 0.3349, 0.0152], ["Si", 0.1674, 0.6658, 0.0554], ["Si", 0.3343, 0.9999, 0.0567], ["Si", 0.1671, 0.1659, 0.0552], ["Si", 0.3348, 0.5017, 0.0564], ["Si", 0.5003, 0.8329, 0.0563], ["Si", 0.5001, 0.3334, 0.0562], ["Si", 0.6678, 0.6674, 0.0558], ["Si", 0.8351, 0.9992, 0.0557], ["Si", 0.6682, 0.1676, 0.0562], ["Si", 0.8333, 0.4995, 0.0564], ["Si", 0.0008, 0.8329, 0.0561], ["Si", 0.0011, 0.3339, 0.0566], ["C", 0.1667, 0.5, 0.0702], ["C", 0.3333, 0.8333, 0.0702], ["C", 0.1667, 1.0, 0.0702], ["C", 0.3333, 0.3333, 0.0702], ["C", 0.5, 0.6667, 0.0702], ["C", 0.5, 0.1667, 0.0702], ["C", 0.6667, 0.5, 0.0702], ["C", 0.8333, 0.8333, 0.0702], ["C", 0.6667, 1.0, 0.0702], ["C", 0.8333, 0.3333, 0.0702], ["C", 0.0, 0.6667, 0.0702], ["C", 0.0, 0.1667, 0.0702], ["Si", 0.1667, 0.5, 0.1125], ["Si", 0.3333, 0.8333, 0.1125], ["Si", 0.1667, 1.0, 0.1125], ["Si", 0.3333, 0.3333, 0.1125], ["Si", 0.5, 0.6667, 0.1125], ["Si", 0.5, 0.1667, 0.1125], ["Si", 0.6667, 0.5, 0.1125], ["Si", 0.8333, 0.8333, 0.1125], ["Si", 0.6667, 1.0, 0.1125], ["Si", 0.8333, 0.3333, 0.1125], ["Si", 0.0, 0.6667, 0.1125], ["Si", 0.0, 0.1667, 0.1125], ["C", 0.1667, 0.6667, 0.1265], ["C", 0.3333, 0.0, 0.1265], ["C", 0.1667, 0.1667, 0.1265], ["C", 0.3333, 0.5, 0.1265], ["C", 0.5, 0.8333, 0.1265], ["C", 0.5, 0.3333, 0.1265], ["C", 0.6667, 0.6667, 0.1265], ["C", 0.8333, 0.0, 0.1265], ["C", 0.6667, 0.1667, 0.1265], ["C", 0.8333, 0.5, 0.1265], ["C", 0.0, 0.8333, 0.1265], ["C", 0.0, 0.3333, 0.1265], ["Si", 0.1667, 0.6667, 0.1687], ["Si", 0.3333, 0.0, 0.1687], ["Si", 0.1667, 0.1667, 0.1687], ["Si", 0.3333, 0.5, 0.1687], ["Si", 0.5, 0.8333, 0.1687], ["Si", 0.5, 0.3333, 0.1687], ["Si", 0.6667, 0.6667, 0.1687], ["Si", 0.8333, 0.0, 0.1687], ["Si", 0.6667, 0.1667, 0.1687], ["Si", 0.8333, 0.5, 0.1687], ["Si", 0.0, 0.8333, 0.1687], ["Si", 0.0, 0.3333, 0.1687], ["C", 1.0, 0.5, 0.1826], ["C", 0.1667, 0.8333, 0.1826], ["C", 0.0, 0.0, 0.1826], ["C", 0.1667, 0.3333, 0.1826], ["C", 0.3333, 0.6667, 0.1826], ["C", 0.3333, 0.1667, 0.1826], ["C", 0.5, 0.5, 0.1826], ["C", 0.6667, 0.8333, 0.1826], ["C", 0.5, 1.0, 0.1826], ["C", 0.6667, 0.3333, 0.1826], ["C", 0.8333, 0.6667, 0.1826], ["C", 0.8333, 0.1667, 0.1826], ["Si", 1.0, 0.5, 0.2249], ["Si", 0.1667, 0.8333, 0.2249], ["Si", 0.0, 0.0, 0.2249], ["Si", 0.1667, 0.3333, 0.2249], ["Si", 0.3333, 0.6667, 0.2249], ["Si", 0.3333, 0.1667, 0.2249], ["Si", 0.5, 0.5, 0.2249], ["Si", 0.6667, 0.8333, 0.2249], ["Si", 0.5, 1.0, 0.2249], ["Si", 0.6667, 0.3333, 0.2249], ["Si", 0.8333, 0.6667, 0.2249], ["Si", 0.8333, 0.1667, 0.2249], ["C", 0.1667, 0.6667, 0.239], ["C", 0.3333, 0.0, 0.239], ["C", 0.1667, 0.1667, 0.239], ["C", 0.3333, 0.5, 0.239], ["C", 0.5, 0.8333, 0.239], ["C", 0.5, 0.3333, 0.239], ["C", 0.6667, 0.6667, 0.239], ["C", 0.8333, 0.0, 0.239], ["C", 0.6667, 0.1667, 0.239], ["C", 0.8333, 0.5, 0.239], ["C", 0.0, 0.8333, 0.239], ["C", 0.0, 0.3333, 0.239], ["H", 0.1667, 0.6667, 0.2629], ["H", 0.3333, 0.0, 0.2629], ["H", 0.1667, 0.1667, 0.2629], ["H", 0.3333, 0.5, 0.2629], ["H", 0.5, 0.8333, 0.2629], ["H", 0.5, 0.3333, 0.2629], ["H", 0.6667, 0.6667, 0.2629], ["H", 0.8333, 0.0, 0.2629], ["H", 0.6667, 0.1667, 0.2629], ["H", 0.8333, 0.5, 0.2629], ["H", 0.0, 0.8333, 0.2629], ["H", 0.0, 0.3333, 0.2629], ["N", 0.9898, 0.9796, 0.8605], ["N", 0.1831, 0.3829, 0.9634], ["N", 0.8813, 0.6748, 0.8729], ["N", 0.2135, 0.0222, 0.9091], ["N", 0.3873, 0.0781, 0.71], ["N", 0.8449, 0.0313, 0.7041], ["N", 0.3007, 0.2231, 0.8707], ["Si", 0.5586, 0.1035, 0.7123], ["Si", 0.6709, 0.0057, 0.8177], ["N", 0.752, 0.1895, 0.8119], ["Si", 0.5408, 0.8264, 0.8737], ["O", 0.7273, 0.3914, 0.8555], ["Si", 0.5154, 0.1455, 0.9477], ["O", 0.514, 0.189, 0.8273], ["N", 0.6673, 0.6487, 0.7015], ["N", 0.869, 0.1865, 0.651], ["Si", 0.0314, 0.3838, 0.7353], ["O", 0.5568, 0.9144, 0.7915], ["O", 0.7599, 0.4405, 0.7993], ["Si", 0.947, 0.3339, 0.889], ["Si", 0.3878, 0.5538, 0.79], ["Si", 0.7286, 0.7563, 0.7997], ["Si", 0.6221, 0.6682, 0.6649], ["Si", 0.7564, 0.3918, 0.6805], ["N", 0.6581, 0.8531, 0.6527], ["Si", 0.1175, 0.5839, 0.7886], ["O", 0.7906, 0.6827, 0.8242], ["Si", 0.523, 0.6339, 0.7237], ["N", 0.3269, 0.9259, 0.8018], ["O", 0.6116, 0.7979, 0.74], ["N", 0.0217, 0.5047, 0.6494], ["O", 0.1797, 0.6804, 0.8836], ["N", 0.7812, 0.6806, 0.6506], ["N", 0.5054, 0.0155, 0.6482], ["Si", 0.5437, 0.6322, 0.8472], ["Si", 0.3414, 0.5159, 0.9456], ["Si", 0.3774, 0.174, 0.9015], ["Si", 0.0149, 0.6529, 0.8925], ["Si", 0.9178, 0.7964, 0.9395], ["N", 0.6778, 0.7916, 0.8641], ["N", 0.5541, 0.9028, 0.9077], ["N", 0.0867, 0.5596, 0.7497], ["Si", 0.3079, 0.3377, 0.7362], ["N", 0.9292, 0.4766, 0.9037], ["N", 0.1072, 0.411, 0.8639], ["Si", 0.0187, 0.104, 0.7215], ["Si", 0.1793, 0.7345, 0.7343], ["N", 0.3244, 0.5062, 0.9065], ["Si", 0.4094, 0.0163, 0.8344], ["N", 0.4267, 0.3304, 0.9184], ["N", 0.7092, 0.498, 0.9157], ["N", 0.484, 0.52, 0.6485], ["O", 0.9695, 0.833, 0.6954], ["Si", 0.3901, 0.8352, 0.7817], ["Si", 0.3483, 0.4633, 0.6749], ["Si", 0.8395, 0.02, 0.6651], ["N", 0.2361, 0.9563, 0.8494], ["N", 0.0253, 0.9605, 0.959], ["N", 0.4919, 0.5069, 0.9615], ["N", 0.3746, 0.687, 0.9582], ["Si", 0.716, 0.5098, 0.8774], ["N", 0.5243, 0.0026, 0.9624], ["N", 0.547, 0.4983, 0.867], ["O", 0.1761, 0.7124, 0.6988], ["Si", 0.1551, 0.8727, 0.8151], ["N", 0.4107, 0.6165, 0.6957], ["Si", 0.2456, 0.0394, 0.733], ["N", 0.6778, 0.269, 0.7046], ["N", 0.4169, 0.5052, 0.7535], ["O", 0.3601, 0.718, 0.6474], ["Si", 0.6887, 0.3045, 0.824], ["N", 0.976, 0.9977, 0.6504], ["Si", 0.6756, 0.953, 0.7233], ["O", 0.5521, 0.9361, 0.697], ["Si", 0.1661, 0.0412, 0.8723], ["Si", 0.0568, 0.6521, 0.6718], ["Si", 0.0113, 0.331, 0.9505], ["O", 0.2949, 0.1893, 0.7526], ["N", 0.5177, 0.1399, 0.9083], ["N", 0.3536, 0.1343, 0.9614], ["N", 0.6451, 0.3281, 0.9599], ["O", 0.9041, 0.2695, 0.7583], ["O", 0.839, 0.8384, 0.9133], ["Si", 0.5703, 0.4304, 0.9404], ["Si", 0.0175, 0.3523, 0.6646], ["N", 0.278, 0.12, 0.6522], ["Si", 0.3314, 0.1806, 0.6865], ["N", 0.548, 0.9757, 0.8512], ["N", 0.9647, 0.4612, 0.9612], ["O", 0.6338, 0.0615, 0.7407], ["N", 0.8866, 0.5613, 0.6905], ["Si", 0.9166, 0.2582, 0.7945], ["N", 0.0363, 0.4269, 0.806], ["N", 0.405, 0.6669, 0.8587], ["O", 0.0216, 0.2952, 0.9165], ["N", 0.1119, 0.8116, 0.6514], ["O", 0.6848, 0.3608, 0.6482], ["N", 0.793, 0.1849, 0.8811], ["O", 0.0282, 0.7536, 0.9212], ["O", 0.9696, 0.0005, 0.7507], ["N", 0.84, 0.6431, 0.9617], ["Si", 0.6262, 0.0811, 0.8906], ["N", 0.047, 0.6882, 0.8038], ["N", 0.3753, 0.3478, 0.6997], ["O", 0.9899, 0.3741, 0.6998], ["N", 0.1261, 0.2885, 0.7324], ["N", 0.8279, 0.7198, 0.7717], ["N", 0.1317, 0.8667, 0.7469], ["O", 0.2894, 0.423, 0.8141], ["Si", 0.4974, 0.8702, 0.6616], ["Si", 0.2476, 0.57, 0.8793], ["Si", 0.8449, 0.4921, 0.9386], ["Si", 0.8289, 0.6818, 0.6878], ["Si", 0.3872, 0.3976, 0.8881], ["Si", 0.8468, 0.8215, 0.877], ["O", 0.1971, 0.8516, 0.964], ["N", 0.5503, 0.6444, 0.808], ["Si", 0.0888, 0.9507, 0.6696], ["Si", 0.1941, 0.9892, 0.9469], ["O", 0.8792, 0.18, 0.9648], ["O", 0.6625, 0.8478, 0.9625], ["Si", 0.126, 0.3652, 0.8282], ["O", 0.3488, 0.8248, 0.7461], ["N", 0.1814, 0.3675, 0.6545], ["N", 0.0155, 0.1928, 0.8148], ["N", 0.0572, 0.9485, 0.8017], ["Si", 0.5269, 0.8554, 0.9457], ["Si", 0.9691, 0.0195, 0.823], ["N", 0.3026, 0.6568, 0.7917], ["Si", 0.9927, 0.8757, 0.7662], ["N", 0.1515, 0.073, 0.7032], ["N", 0.7882, 0.9352, 0.8109], ["Si", 0.8595, 0.6179, 0.8001]]}, "structure_after_r2scan": {"lattice_angstrom": [[9.228, 5.328, 0.0], [-9.228, 5.328, 0.0], [0.0, 0.0, 44.78]], "sites_fractional": [["Si", 0.0009, 0.5031, 0.611], ["Si", 0.1556, 0.8302, 0.6132], ["Si", 0.9944, 0.0026, 0.6118], ["Si", 0.1697, 0.3397, 0.6137], ["Si", 0.335, 0.677, 0.6111], ["Si", 0.321, 0.1563, 0.6148], ["Si", 0.4915, 0.4999, 0.6109], ["Si", 0.6614, 0.8375, 0.6097], ["Si", 0.4973, 0.0078, 0.6117], ["Si", 0.6667, 0.3388, 0.6118], ["Si", 0.8233, 0.6712, 0.6133], ["Si", 0.8336, 0.1728, 0.6118], ["C", 0.1649, 0.6702, 0.5981], ["C", 0.3251, 0.9972, 0.5983], ["C", 0.1634, 0.17, 0.5991], ["C", 0.3289, 0.5045, 0.5976], ["C", 0.4991, 0.8396, 0.5963], ["C", 0.4933, 0.3303, 0.6], ["C", 0.6595, 0.6682, 0.5973], ["C", 0.8293, 0.0034, 0.5978], ["C", 0.6676, 0.1737, 0.5979], ["C", 0.8332, 0.5068, 0.5988], ["C", 0.9935, 0.8356, 0.5981], ["C", 0.001, 0.3363, 0.5981], ["Si", 0.1667, 0.6679, 0.5558], ["Si", 0.3312, 0.9991, 0.5563], ["Si", 0.1664, 0.1674, 0.5564], ["Si", 0.3319, 0.5005, 0.5557], ["Si", 0.4999, 0.8341, 0.555], ["Si", 0.498, 0.3315, 0.5566], ["Si", 0.6655, 0.667, 0.5554], ["Si", 0.8325, 0.0005, 0.5555], ["Si", 0.6671, 0.168, 0.5559], ["Si", 0.8336, 0.5018, 0.5561], ["Si", 0.999, 0.8336, 0.556], ["Si", 0.0005, 0.3337, 0.5558], ["C", 0.1667, 0.5, 0.5418], ["C", 0.3333, 0.8333, 0.5418], ["C", 0.1667, 1.0, 0.5418], ["C", 0.3333, 0.3333, 0.5418], ["C", 0.5, 0.6667, 0.5418], ["C", 0.5, 0.1667, 0.5418], ["C", 0.6667, 0.5, 0.5418], ["C", 0.8333, 0.8333, 0.5418], ["C", 0.6667, 1.0, 0.5418], ["C", 0.8333, 0.3333, 0.5418], ["C", 0.0, 0.6667, 0.5418], ["C", 0.0, 0.1667, 0.5418], ["Si", 0.1667, 0.5, 0.4995], ["Si", 0.3333, 0.8333, 0.4995], ["Si", 0.1667, 1.0, 0.4995], ["Si", 0.3333, 0.3333, 0.4995], ["Si", 0.5, 0.6667, 0.4995], ["Si", 0.5, 0.1667, 0.4995], ["Si", 0.6667, 0.5, 0.4995], ["Si", 0.8333, 0.8333, 0.4995], ["Si", 0.6667, 1.0, 0.4995], ["Si", 0.8333, 0.3333, 0.4995], ["Si", 0.0, 0.6667, 0.4995], ["Si", 0.0, 0.1667, 0.4995], ["C", 0.1667, 0.6667, 0.4854], ["C", 0.3333, 0.0, 0.4854], ["C", 0.1667, 0.1667, 0.4854], ["C", 0.3333, 0.5, 0.4854], ["C", 0.5, 0.8333, 0.4854], ["C", 0.5, 0.3333, 0.4854], ["C", 0.6667, 0.6667, 0.4854], ["C", 0.8333, 0.0, 0.4854], ["C", 0.6667, 0.1667, 0.4854], ["C", 0.8333, 0.5, 0.4854], ["C", 0.0, 0.8333, 0.4854], ["C", 0.0, 0.3333, 0.4854], ["Si", 0.1667, 0.6667, 0.4433], ["Si", 0.3333, 0.0, 0.4433], ["Si", 0.1667, 0.1667, 0.4433], ["Si", 0.3333, 0.5, 0.4433], ["Si", 0.5, 0.8333, 0.4433], ["Si", 0.5, 0.3333, 0.4433], ["Si", 0.6667, 0.6667, 0.4433], ["Si", 0.8333, 0.0, 0.4433], ["Si", 0.6667, 0.1667, 0.4433], ["Si", 0.8333, 0.5, 0.4433], ["Si", 0.0, 0.8333, 0.4433], ["Si", 0.0, 0.3333, 0.4433], ["C", 1.0, 0.5, 0.4294], ["C", 0.1667, 0.8333, 0.4294], ["C", 0.0, 0.0, 0.4294], ["C", 0.1667, 0.3333, 0.4294], ["C", 0.3333, 0.6667, 0.4294], ["C", 0.3333, 0.1667, 0.4294], ["C", 0.5, 0.5, 0.4294], ["C", 0.6667, 0.8333, 0.4294], ["C", 0.5, 1.0, 0.4294], ["C", 0.6667, 0.3333, 0.4294], ["C", 0.8333, 0.6667, 0.4294], ["C", 0.8333, 0.1667, 0.4294], ["Si", 1.0, 0.5, 0.3871], ["Si", 0.1667, 0.8333, 0.3871], ["Si", 0.0, 0.0, 0.3871], ["Si", 0.1667, 0.3333, 0.3871], ["Si", 0.3333, 0.6667, 0.3871], ["Si", 0.3333, 0.1667, 0.3871], ["Si", 0.5, 0.5, 0.3871], ["Si", 0.6667, 0.8333, 0.3871], ["Si", 0.5, 1.0, 0.3871], ["Si", 0.6667, 0.3333, 0.3871], ["Si", 0.8333, 0.6667, 0.3871], ["Si", 0.8333, 0.1667, 0.3871], ["C", 0.1667, 0.6667, 0.373], ["C", 0.3333, 0.0, 0.373], ["C", 0.1667, 0.1667, 0.373], ["C", 0.3333, 0.5, 0.373], ["C", 0.5, 0.8333, 0.373], ["C", 0.5, 0.3333, 0.373], ["C", 0.6667, 0.6667, 0.373], ["C", 0.8333, 0.0, 0.373], ["C", 0.6667, 0.1667, 0.373], ["C", 0.8333, 0.5, 0.373], ["C", 0.0, 0.8333, 0.373], ["C", 0.0, 0.3333, 0.373], ["H", 0.1667, 0.6667, 0.3491], ["H", 0.3333, 0.0, 0.3491], ["H", 0.1667, 0.1667, 0.3491], ["H", 0.3333, 0.5, 0.3491], ["H", 0.5, 0.8333, 0.3491], ["H", 0.5, 0.3333, 0.3491], ["H", 0.6667, 0.6667, 0.3491], ["H", 0.8333, 0.0, 0.3491], ["H", 0.6667, 0.1667, 0.3491], ["H", 0.8333, 0.5, 0.3491], ["H", 0.0, 0.8333, 0.3491], ["H", 0.0, 0.3333, 0.3491], ["Si", 0.9952, 0.4931, 0.999], ["Si", 0.1726, 0.8296, 0.0005], ["Si", 0.0042, 0.9889, 0.9978], ["Si", 0.1742, 0.3381, 0.0008], ["Si", 0.3402, 0.6665, 0.998], ["Si", 0.3388, 0.1599, 0.9997], ["Si", 0.5024, 0.4992, 0.0], ["Si", 0.6694, 0.8316, 0.9997], ["Si", 0.5054, 0.9944, 0.0017], ["Si", 0.6632, 0.3267, 0.0002], ["Si", 0.8352, 0.6593, 0.0006], ["Si", 0.8422, 0.1648, 0.0009], ["C", 0.1684, 0.6606, 0.012], ["C", 0.3381, 0.9958, 0.0154], ["C", 0.1694, 0.1628, 0.0114], ["C", 0.3395, 0.5021, 0.0146], ["C", 0.5029, 0.8291, 0.0146], ["C", 0.5, 0.3307, 0.0143], ["C", 0.6703, 0.6658, 0.0135], ["C", 0.8387, 0.9952, 0.0128], ["C", 0.6721, 0.1644, 0.0138], ["C", 0.8312, 0.4929, 0.0142], ["C", 0.0033, 0.8272, 0.0145], ["C", 0.0043, 0.3328, 0.015], ["Si", 0.167, 0.6652, 0.0554], ["Si", 0.3341, 0.9993, 0.0567], ["Si", 0.1668, 0.1655, 0.0553], ["Si", 0.3346, 0.501, 0.0563], ["Si", 0.4998, 0.832, 0.0564], ["Si", 0.4995, 0.3328, 0.0562], ["Si", 0.6671, 0.6668, 0.0559], ["Si", 0.8347, 0.9988, 0.0557], ["Si", 0.6678, 0.1668, 0.0562], ["Si", 0.8328, 0.4985, 0.0562], ["Si", 0.0004, 0.8324, 0.0562], ["Si", 0.0007, 0.3338, 0.0565], ["C", 0.1667, 0.5, 0.0702], ["C", 0.3333, 0.8333, 0.0702], ["C", 0.1667, 1.0, 0.0702], ["C", 0.3333, 0.3333, 0.0702], ["C", 0.5, 0.6667, 0.0702], ["C", 0.5, 0.1667, 0.0702], ["C", 0.6667, 0.5, 0.0702], ["C", 0.8333, 0.8333, 0.0702], ["C", 0.6667, 1.0, 0.0702], ["C", 0.8333, 0.3333, 0.0702], ["C", 0.0, 0.6667, 0.0702], ["C", 0.0, 0.1667, 0.0702], ["Si", 0.1667, 0.5, 0.1125], ["Si", 0.3333, 0.8333, 0.1125], ["Si", 0.1667, 1.0, 0.1125], ["Si", 0.3333, 0.3333, 0.1125], ["Si", 0.5, 0.6667, 0.1125], ["Si", 0.5, 0.1667, 0.1125], ["Si", 0.6667, 0.5, 0.1125], ["Si", 0.8333, 0.8333, 0.1125], ["Si", 0.6667, 1.0, 0.1125], ["Si", 0.8333, 0.3333, 0.1125], ["Si", 0.0, 0.6667, 0.1125], ["Si", 0.0, 0.1667, 0.1125], ["C", 0.1667, 0.6667, 0.1265], ["C", 0.3333, 0.0, 0.1265], ["C", 0.1667, 0.1667, 0.1265], ["C", 0.3333, 0.5, 0.1265], ["C", 0.5, 0.8333, 0.1265], ["C", 0.5, 0.3333, 0.1265], ["C", 0.6667, 0.6667, 0.1265], ["C", 0.8333, 0.0, 0.1265], ["C", 0.6667, 0.1667, 0.1265], ["C", 0.8333, 0.5, 0.1265], ["C", 0.0, 0.8333, 0.1265], ["C", 0.0, 0.3333, 0.1265], ["Si", 0.1667, 0.6667, 0.1687], ["Si", 0.3333, 0.0, 0.1687], ["Si", 0.1667, 0.1667, 0.1687], ["Si", 0.3333, 0.5, 0.1687], ["Si", 0.5, 0.8333, 0.1687], ["Si", 0.5, 0.3333, 0.1687], ["Si", 0.6667, 0.6667, 0.1687], ["Si", 0.8333, 0.0, 0.1687], ["Si", 0.6667, 0.1667, 0.1687], ["Si", 0.8333, 0.5, 0.1687], ["Si", 0.0, 0.8333, 0.1687], ["Si", 0.0, 0.3333, 0.1687], ["C", 1.0, 0.5, 0.1826], ["C", 0.1667, 0.8333, 0.1826], ["C", 0.0, 0.0, 0.1826], ["C", 0.1667, 0.3333, 0.1826], ["C", 0.3333, 0.6667, 0.1826], ["C", 0.3333, 0.1667, 0.1826], ["C", 0.5, 0.5, 0.1826], ["C", 0.6667, 0.8333, 0.1826], ["C", 0.5, 1.0, 0.1826], ["C", 0.6667, 0.3333, 0.1826], ["C", 0.8333, 0.6667, 0.1826], ["C", 0.8333, 0.1667, 0.1826], ["Si", 1.0, 0.5, 0.2249], ["Si", 0.1667, 0.8333, 0.2249], ["Si", 0.0, 0.0, 0.2249], ["Si", 0.1667, 0.3333, 0.2249], ["Si", 0.3333, 0.6667, 0.2249], ["Si", 0.3333, 0.1667, 0.2249], ["Si", 0.5, 0.5, 0.2249], ["Si", 0.6667, 0.8333, 0.2249], ["Si", 0.5, 1.0, 0.2249], ["Si", 0.6667, 0.3333, 0.2249], ["Si", 0.8333, 0.6667, 0.2249], ["Si", 0.8333, 0.1667, 0.2249], ["C", 0.1667, 0.6667, 0.239], ["C", 0.3333, 0.0, 0.239], ["C", 0.1667, 0.1667, 0.239], ["C", 0.3333, 0.5, 0.239], ["C", 0.5, 0.8333, 0.239], ["C", 0.5, 0.3333, 0.239], ["C", 0.6667, 0.6667, 0.239], ["C", 0.8333, 0.0, 0.239], ["C", 0.6667, 0.1667, 0.239], ["C", 0.8333, 0.5, 0.239], ["C", 0.0, 0.8333, 0.239], ["C", 0.0, 0.3333, 0.239], ["H", 0.1667, 0.6667, 0.2629], ["H", 0.3333, 0.0, 0.2629], ["H", 0.1667, 0.1667, 0.2629], ["H", 0.3333, 0.5, 0.2629], ["H", 0.5, 0.8333, 0.2629], ["H", 0.5, 0.3333, 0.2629], ["H", 0.6667, 0.6667, 0.2629], ["H", 0.8333, 0.0, 0.2629], ["H", 0.6667, 0.1667, 0.2629], ["H", 0.8333, 0.5, 0.2629], ["H", 0.0, 0.8333, 0.2629], ["H", 0.0, 0.3333, 0.2629], ["N", 0.9877, 0.9686, 0.8597], ["N", 0.1801, 0.3781, 0.9633], ["N", 0.884, 0.667, 0.8723], ["N", 0.2041, 0.0039, 0.9091], ["N", 0.3818, 0.0643, 0.7098], ["N", 0.8395, 0.0192, 0.7042], ["N", 0.2968, 0.2115, 0.872], ["Si", 0.5528, 0.0899, 0.712], ["Si", 0.667, 0.9896, 0.8177], ["N", 0.7485, 0.1735, 0.812], ["Si", 0.5396, 0.8135, 0.8737], ["O", 0.7277, 0.3812, 0.8549], ["Si", 0.508, 0.1334, 0.9484], ["O", 0.5117, 0.1745, 0.8274], ["N", 0.6587, 0.6381, 0.7006], ["N", 0.8667, 0.1789, 0.6509], ["Si", 0.0273, 0.3696, 0.7353], ["O", 0.5528, 0.8988, 0.7914], ["O", 0.7564, 0.4239, 0.7988], ["Si", 0.9451, 0.3217, 0.8884], ["Si", 0.3846, 0.5388, 0.7901], ["Si", 0.7247, 0.7399, 0.7995], ["Si", 0.6218, 0.6621, 0.6638], ["Si", 0.7514, 0.3789, 0.6805], ["N", 0.6562, 0.8466, 0.6524], ["Si", 0.1134, 0.5688, 0.7888], ["O", 0.7846, 0.6639, 0.824], ["Si", 0.5139, 0.62, 0.7235], ["N", 0.3228, 0.9097, 0.802], ["O", 0.6055, 0.7842, 0.7399], ["N", 0.0172, 0.4956, 0.6495], ["O", 0.186, 0.6747, 0.8822], ["N", 0.7785, 0.6715, 0.6504], ["N", 0.5064, 0.0112, 0.6485], ["Si", 0.5444, 0.6185, 0.8472], ["Si", 0.3413, 0.5066, 0.9457], ["Si", 0.3718, 0.1595, 0.9024], ["Si", 0.0186, 0.642, 0.8893], ["Si", 0.911, 0.7915, 0.9405], ["N", 0.6773, 0.7794, 0.864], ["N", 0.5538, 0.8898, 0.9078], ["N", 0.0816, 0.5446, 0.7499], ["Si", 0.3038, 0.3238, 0.7361], ["N", 0.9362, 0.4701, 0.901], ["N", 0.1067, 0.3969, 0.8636], ["Si", 0.0131, 0.09, 0.7218], ["Si", 0.1737, 0.7192, 0.7344], ["N", 0.3236, 0.4936, 0.9066], ["Si", 0.4059, 0.0018, 0.8344], ["N", 0.4333, 0.3203, 0.9183], ["N", 0.7166, 0.4878, 0.9165], ["N", 0.4792, 0.516, 0.6486], ["O", 0.9607, 0.8203, 0.6955], ["Si", 0.3857, 0.8192, 0.7818], ["Si", 0.3432, 0.4533, 0.6752], ["Si", 0.8363, 0.0126, 0.665], ["N", 0.2325, 0.9457, 0.849], ["N", 0.0201, 0.9555, 0.959], ["N", 0.4899, 0.4946, 0.9612], ["N", 0.3748, 0.6783, 0.9583], ["Si", 0.7184, 0.4972, 0.8779], ["N", 0.5184, 0.9913, 0.9627], ["N", 0.5492, 0.4868, 0.8677], ["O", 0.1694, 0.6991, 0.6989], ["Si", 0.1512, 0.8582, 0.8149], ["N", 0.3938, 0.5989, 0.6973], ["Si", 0.2404, 0.0247, 0.7329], ["N", 0.6728, 0.2559, 0.7045], ["N", 0.4136, 0.4903, 0.7537], ["O", 0.3586, 0.7128, 0.6475], ["Si", 0.6866, 0.2898, 0.824], ["N", 0.9724, 0.9896, 0.6506], ["Si", 0.6697, 0.9393, 0.7232], ["O", 0.5465, 0.9225, 0.6967], ["Si", 0.1633, 0.0307, 0.872], ["Si", 0.0507, 0.6415, 0.672], ["Si", 0.0088, 0.3278, 0.9502], ["O", 0.2898, 0.1747, 0.7523], ["N", 0.5097, 0.122, 0.9088], ["N", 0.3445, 0.1237, 0.9613], ["N", 0.6261, 0.3069, 0.9617], ["O", 0.899, 0.2539, 0.7581], ["O", 0.8447, 0.8316, 0.9123], ["Si", 0.5757, 0.4191, 0.9412], ["Si", 0.0151, 0.344, 0.6645], ["N", 0.2764, 0.1128, 0.6519], ["Si", 0.3265, 0.1679, 0.6864], ["N", 0.5435, 0.9604, 0.8513], ["N", 0.9659, 0.4624, 0.9602], ["O", 0.6263, 0.0465, 0.7406], ["N", 0.8794, 0.5492, 0.6906], ["Si", 0.9127, 0.2429, 0.7943], ["N", 0.0332, 0.4112, 0.8058], ["N", 0.4057, 0.6524, 0.8588], ["O", 0.0177, 0.286, 0.9165], ["N", 0.1067, 0.8021, 0.6517], ["O", 0.6802, 0.3517, 0.6483], ["N", 0.7881, 0.1734, 0.8811], ["O", 0.0056, 0.7094, 0.9231], ["O", 0.963, 0.9846, 0.7507], ["N", 0.8334, 0.6415, 0.9625], ["Si", 0.622, 0.0682, 0.8913], ["N", 0.0427, 0.6731, 0.8039], ["N", 0.3694, 0.3348, 0.6994], ["O", 0.9874, 0.3624, 0.6998], ["N", 0.1211, 0.2733, 0.7328], ["N", 0.8239, 0.7037, 0.7716], ["N", 0.1268, 0.852, 0.7467], ["O", 0.2866, 0.4068, 0.814], ["Si", 0.4962, 0.864, 0.661], ["Si", 0.2474, 0.5561, 0.879], ["Si", 0.8793, 0.5252, 0.936], ["Si", 0.8212, 0.6688, 0.6878], ["Si", 0.3901, 0.387, 0.8887], ["Si", 0.847, 0.8115, 0.8761], ["O", 0.1872, 0.8426, 0.9639], ["N", 0.547, 0.6295, 0.808], ["Si", 0.08, 0.9374, 0.6699], ["Si", 0.1878, 0.9824, 0.9472], ["O", 0.8766, 0.179, 0.9649], ["O", 0.662, 0.8424, 0.9628], ["Si", 0.1235, 0.3499, 0.8279], ["O", 0.3428, 0.8091, 0.7463], ["N", 0.1784, 0.3601, 0.6541], ["N", 0.012, 0.1779, 0.8145], ["N", 0.0529, 0.9327, 0.8012], ["Si", 0.5244, 0.8462, 0.9461], ["Si", 0.966, 0.0049, 0.8222], ["N", 0.2986, 0.6412, 0.792], ["Si", 0.9875, 0.8598, 0.7658], ["N", 0.1459, 0.0588, 0.7031], ["N", 0.7844, 0.9192, 0.8105], ["Si", 0.8548, 0.6013, 0.7997]]}, "definitions": "The barrier for holes is the channel's valence edge less the insulator's, and that for electrons is the insulator's conduction edge less the channel's. By our own rule, the glass's valence edge passes over one filled level for every 20 anions, which in oxides usually puts it 0.2 to 0.7 eV under the highest, and with nitrogen can put it further. Its conduction edge passes over up to as many empty levels that are spread over fewer than ten atoms.", "run_times": ["r²SCAN and HSE06 on the channel's crystal (8 atoms): 8 s on 16 vCPUs (Intel Xeon).", "melt, quench and vibrations of the glass with PET-MAD, 6 runs (129 atoms): 2,822 to 3,154 s each on 4 vCPUs (AMD EPYC).", "r²SCAN relaxation of the glass in the DFT code, 5 runs (129 atoms): 83 to 142 s each on 16 vCPUs (AMD EPYC, Intel Xeon).", "levels of the glass in the DFT code, once with HSE06 and twice with dielectric-dependent PBE0, 5 runs (129 atoms): 141 to 441 s each on 16 vCPUs (AMD EPYC, Intel Xeon).", "r²SCAN relaxation of the glass in the DFT code, with no result: 363 s on 16 vCPUs (Intel Xeon).", "melt and quench of the insulator on the channel with PET-MAD, 10 runs (301 atoms): 1,222 to 1,950 s each on 16 vCPUs (AMD EPYC).", "r²SCAN relaxation of the stack in the DFT code, 10 runs (397 atoms): 173 to 459 s each on 16 vCPUs (Intel Xeon)."]}